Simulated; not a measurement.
{"formula": "TlMnCrO6", "space_group": "C2", "property": "electric field gradients and quadrupole couplings", "method": {"name": "r²SCAN+U (U = 1.7 eV on Mn and 1 eV on Cr)", "program": "dft", "known_error": "In our tests on 74 crystals, none a known magnet or with a U, 83 quadrupole couplings lay typically 10% from the measured ones, but small ones can be far off, and in four salts with nearly degenerate d orbitals Fe's Mössbauer splittings were mostly 1.6 to 3 times too large."}, "notes": ["The gradients are for atoms at rest. Vzz is the tensor's principal value of largest size. A coupling is the size of eQVzz/h, for the isotope's tabulated quadrupole moment Q (Stone, IAEA, INDC(NDS)-0833, 2021). A site's number counts its element's sites in the structure's order.", "Spin–orbit coupling is left out, which can move the gradients at and beside Tl. In our tests it moved some heavy elements' by next to nothing, and Bi's in Bi₂Se₃ by over half.", "We haven't compared a gradient at Tl with measurement, so the known error doesn't cover it.", "The gradients are those of the magnetic state, whose order, uneven filling of the orbitals or slight distortion can give a site a gradient or an asymmetry that the structure's symmetry forbids. Where it makes a site's atoms differ, the largest is given. An NQR line leaves out the hyperfine field of that order, which would split it.", "The remaining notes are on the crystal's structure and ground state.", "In our tests on oxides, the gap in r²SCAN with a U missed measured ones by 0.5 eV on average, and was about as often too wide as too narrow.", "r²SCAN+U can choose the wrong magnetic order, or give one to a crystal that really has none."], "caution": "Some of these results are doubtful; see the notes after them.", "values": {"sites": {"Tl": {"Vzz_1e21_V_per_m2": 6.62, "asymmetry": 0.85}, "Mn": {"Vzz_1e21_V_per_m2": -2.64, "asymmetry": 0.16, "Vzz_axis": "towards a neighbouring O", "isotope": "55Mn", "quadrupole_coupling_size_MHz": 21.1, "highest_NQR_line_MHz": 6.29}, "Cr": {"Vzz_1e21_V_per_m2": 5.93, "asymmetry": 0.21, "isotope": "53Cr", "quadrupole_coupling_size_MHz": 21.5, "highest_NQR_line_MHz": 10.8}, "O1": {"Vzz_1e21_V_per_m2": -4.73, "asymmetry": 0.66, "isotope": "17O", "quadrupole_coupling_size_MHz": 2.93, "highest_NQR_line_MHz": 0.82}, "O2": {"Vzz_1e21_V_per_m2": -7.64, "asymmetry": 0.71, "isotope": "17O", "quadrupole_coupling_size_MHz": 4.73, "highest_NQR_line_MHz": 1.31}, "O3": {"Vzz_1e21_V_per_m2": -5.86, "asymmetry": 0.7, "isotope": "17O", "quadrupole_coupling_size_MHz": 3.63, "highest_NQR_line_MHz": 1.01}}}, "structure": {"cell": {"a": 4.923, "b": 8.605, "c": 4.692, "beta": 91.11}, "sites": [["Tl", "2a", 0, 0, 0], ["Mn", "2b", 0, 0.6631, 0.5], ["Cr", "2b", 0, 0.3354, 0.5], ["O", "4c", 0.1257, 0.4951, 0.2817], ["O", "4c", 0.1831, 0.1827, 0.2776], ["O", "4c", 0.1903, 0.8114, 0.2836]], "relaxed_in": "r²SCAN+U (U = 1.7 eV on Mn and 1 eV on Cr)", "starting_structure": "a calculated one from the Alexandria database"}, "ground_state": {"method": "r²SCAN+U", "program": "dft", "energy_above_hull_meV_per_atom": 75, "magnetic_order": "ferromagnetic"}, "notes_on_the_results": {"notes": ["By Löwdin's projections, Mn's d orbitals hold 4.97 electrons, and dxy + dx²−y² − (dxz + dyz)/2 − dz² is −0.04, with z along the axis of Vzz. These counts move charge from anions to cations, so they compare only between sites with like neighbours, and to about 0.03 electron. A positive imbalance makes Vzz more positive, but uneven p orbitals, which aren't counted, often outweigh it.", "Where the asymmetry is near 1, Vzz's sign and axis say little.", "The remaining notes are on the crystal's structure and ground state.", "The electrons with a U may settle in several states, and this is the lowest that a search found in this cell."]}, "run_times": {"this_property": ["r²SCAN+U single point with electric field gradients (9 atoms, 8×8×8 k-mesh, spin-polarised): 18 s on 16 vCPUs (AMD EPYC).", "r²SCAN+U single point (9 atoms, 8×8×8 k-mesh, spin-polarised): 18 s on 16 vCPUs (AMD EPYC).", "Together these used 9.6 vCPU-minutes."]}}